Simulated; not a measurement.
{"material": "amorphous Ti₀.₉Al₀.₁O₁.₆₇N₀.₁₉ on GaN", "family": "amorphous insulators on GaN and silicon carbide", "design": {"channel": "GaN", "host": "Ti", "guest": "Al", "share": 0.1, "nitrogen": 0.1}, "what": "one periodic stack of amorphous Ti₀.₉Al₀.₁O₁.₆₇N₀.₁₉ and GaN(0001), with two interfaces", "formula": "Al4Ga120Ti36H18N128O75", "method": "Quenched from the melt with the learned potential PET-MAD, and partly relaxed in r²SCAN with the channel's inner planes held. The barriers use this stack's line-up, HSE06 edges for the channel, and dielectric-dependent PBE0 edges for the vibrating glass. The channel is two mirrored halves, whose backs are capped with hydrogen and face each other across a gap.", "check_against_measurements": {"summary": "Barriers for holes were compared with 18 photoemission values from three groups, mostly of simple oxides on GaN. A change of insulator within one group's values was 0.63 eV off, against 1.03 eV for predicting no change, but among the metal oxides alone it was hardly better than predicting no change. Barriers for electrons failed the same check (1.6 eV off, no better than no change), and oxynitrides, the interface's own dipole and the other properties are unchecked.", "properties": {"barrier for holes": {"bar": "missed, with an error in a change of 0.63 eV, where 0.5 was allowed and predicting no change gives 1.03", "least_change_taken_as_resolved": "0.65 eV"}}, "failed": {"barrier for electrons": "an error in a change of 1.63 eV, against a bar of 0.50 and 1.60 for predicting no change"}}, "known_limit": "Against 12 measured cases on GaN and SiC, ten of this method's conduction edges were within about 0.8 eV, as often high as low. MgO's was about 3 eV too low, and that of an oxide of Al and Ti 1.5 eV too high. So a change in the barrier for electrons between insulators was no better than predicting none.", "caveats": ["By our own rule, a cell is partly crystallised if its cations' strongest Bragg peak is over half a perfect crystal's. Glassy ones have 0.15 to 0.4 of it, and some lie between.", "The hybrid's gaps of these glasses can miss those of real films by about 2 eV either way. Silica's is 9.9 eV against a measured 8.9 (Afanas'ev and Stesmans, 2000), and MgO's barriers on GaN are 2.3 eV for holes and 0.1 for electrons, against a measured 1.2 and 2.8 (Supardan and colleagues, 2019)."], "why_null": "On GaN, this method put the conduction edge about 3 eV too low for MgO, and 1.5 eV too high for an oxide of Al and Ti, so it gives no barrier for electrons for insulators like those.", "against_photoemission": "This very pair wasn't compared. In the check's TiO₂ on GaN, the insulator's conduction edge over the channel's valence edge is 0.53 eV above one group's measured value, and the barrier for holes is 0.34 eV above one group's measured value. Nitrogen moves the valence edge, and this design may miss by another amount.", "quench_ps": 14.1, "partly_crystallised": false, "strongest_bragg_peak_of_the_cations": 0.26, "barriers_ev": {"electrons": null, "holes": 0.048}, "r2scan_gap_at_one_k_point_ev": 1.929, "largest_force_left_ev_angstrom": 0.132, "structure_from_learned_potential": {"lattice_angstrom": [[9.567, 5.524, 0.0], [-9.567, 5.524, 0.0], [0.0, 0.0, 45.733]], "sites_fractional": [["Ga", 0.9951, 0.4959, 0.6108], ["Ga", 0.1642, 0.8324, 0.6134], ["Ga", 0.9983, 0.9995, 0.6141], ["Ga", 0.1626, 0.3351, 0.6131], ["Ga", 0.3274, 0.6642, 0.6158], ["Ga", 0.3265, 0.1712, 0.6094], ["Ga", 0.4962, 0.5007, 0.6161], ["Ga", 0.6633, 0.8347, 0.6167], ["Ga", 0.4934, 0.9972, 0.6133], ["Ga", 0.6548, 0.3245, 0.6112], ["Ga", 0.8339, 0.6699, 0.613], ["Ga", 0.8321, 0.1658, 0.6124], ["N", 0.1626, 0.6653, 0.5995], ["N", 0.3292, 0.0014, 0.5989], ["N", 0.1582, 0.167, 0.5982], ["N", 0.3319, 0.5019, 0.6001], ["N", 0.4958, 0.8309, 0.601], ["N", 0.4958, 0.3382, 0.5983], ["N", 0.6646, 0.6686, 0.6016], ["N", 0.8296, 0.9965, 0.5999], ["N", 0.6629, 0.1606, 0.599], ["N", 0.8242, 0.4959, 0.5998], ["N", 0.0, 0.8347, 0.5989], ["N", 0.9964, 0.3313, 0.5979], ["Ga", 0.1672, 0.6669, 0.5568], ["Ga", 0.3329, 0.9997, 0.5563], ["Ga", 0.1645, 0.1665, 0.5561], ["Ga", 0.3336, 0.5005, 0.5574], ["Ga", 0.4999, 0.8326, 0.5577], ["Ga", 0.4997, 0.3352, 0.5561], ["Ga", 0.6659, 0.6671, 0.5579], ["Ga", 0.8327, 0.9988, 0.5573], ["Ga", 0.6664, 0.1653, 0.5563], ["Ga", 0.8321, 0.4998, 0.5566], ["Ga", 0.0005, 0.834, 0.5566], ["Ga", 0.9999, 0.3326, 0.5559], ["N", 0.0, 0.5, 0.5427], ["N", 0.1667, 0.8333, 0.5427], ["N", 0.0, 0.0, 0.5427], ["N", 0.1667, 0.3333, 0.5427], ["N", 0.3333, 0.6667, 0.5427], ["N", 0.3333, 0.1667, 0.5427], ["N", 0.5, 0.5, 0.5427], ["N", 0.6667, 0.8333, 0.5427], ["N", 0.5, 0.0, 0.5427], ["N", 0.6667, 0.3333, 0.5427], ["N", 0.8333, 0.6667, 0.5427], ["N", 0.8333, 0.1667, 0.5427], ["Ga", 0.0, 0.5, 0.4999], ["Ga", 0.1667, 0.8333, 0.4999], ["Ga", 0.0, 0.0, 0.4999], ["Ga", 0.1667, 0.3333, 0.4999], ["Ga", 0.3333, 0.6667, 0.4999], ["Ga", 0.3333, 0.1667, 0.4999], ["Ga", 0.5, 0.5, 0.4999], ["Ga", 0.6667, 0.8333, 0.4999], ["Ga", 0.5, 0.0, 0.4999], ["Ga", 0.6667, 0.3333, 0.4999], ["Ga", 0.8333, 0.6667, 0.4999], ["Ga", 0.8333, 0.1667, 0.4999], ["N", 0.1667, 0.6667, 0.4859], ["N", 0.3333, 1.0, 0.4859], ["N", 0.1667, 0.1667, 0.4859], ["N", 0.3333, 0.5, 0.4859], ["N", 0.5, 0.8333, 0.4859], ["N", 0.5, 0.3333, 0.4859], ["N", 0.6667, 0.6667, 0.4859], ["N", 0.8333, 1.0, 0.4859], ["N", 0.6667, 0.1667, 0.4859], ["N", 0.8333, 0.5, 0.4859], ["N", 0.0, 0.8333, 0.4859], ["N", 1.0, 0.3333, 0.4859], ["Ga", 0.1667, 0.6667, 0.4431], ["Ga", 0.3333, 1.0, 0.4431], ["Ga", 0.1667, 0.1667, 0.4431], ["Ga", 0.3333, 0.5, 0.4431], ["Ga", 0.5, 0.8333, 0.4431], ["Ga", 0.5, 0.3333, 0.4431], ["Ga", 0.6667, 0.6667, 0.4431], ["Ga", 0.8333, 1.0, 0.4431], ["Ga", 0.6667, 0.1667, 0.4431], ["Ga", 0.8333, 0.5, 0.4431], ["Ga", 0.0, 0.8333, 0.4431], ["Ga", 1.0, 0.3333, 0.4431], ["N", 0.0, 0.5, 0.4291], ["N", 0.1667, 0.8333, 0.4291], ["N", 0.0, 0.0, 0.4291], ["N", 0.1667, 0.3333, 0.4291], ["N", 0.3333, 0.6667, 0.4291], ["N", 0.3333, 0.1667, 0.4291], ["N", 0.5, 0.5, 0.4291], ["N", 0.6667, 0.8333, 0.4291], ["N", 0.5, 0.0, 0.4291], ["N", 0.6667, 0.3333, 0.4291], ["N", 0.8333, 0.6667, 0.4291], ["N", 0.8333, 0.1667, 0.4291], ["Ga", 0.0, 0.5, 0.3863], ["Ga", 0.1667, 0.8333, 0.3863], ["Ga", 0.0, 0.0, 0.3863], ["Ga", 0.1667, 0.3333, 0.3863], ["Ga", 0.3333, 0.6667, 0.3863], ["Ga", 0.3333, 0.1667, 0.3863], ["Ga", 0.5, 0.5, 0.3863], ["Ga", 0.6667, 0.8333, 0.3863], ["Ga", 0.5, 0.0, 0.3863], ["Ga", 0.6667, 0.3333, 0.3863], ["Ga", 0.8333, 0.6667, 0.3863], ["Ga", 0.8333, 0.1667, 0.3863], ["N", 0.1667, 0.6667, 0.3724], ["N", 0.3333, 1.0, 0.3724], ["N", 0.1667, 0.1667, 0.3724], ["N", 0.3333, 0.5, 0.3724], ["N", 0.5, 0.8333, 0.3724], ["N", 0.5, 0.3333, 0.3724], ["N", 0.6667, 0.6667, 0.3724], ["N", 0.8333, 1.0, 0.3724], ["N", 0.6667, 0.1667, 0.3724], ["N", 0.8333, 0.5, 0.3724], ["N", 0.0, 0.8333, 0.3724], ["N", 1.0, 0.3333, 0.3724], ["H", 0.3333, 1.0, 0.35], ["H", 0.1667, 0.1667, 0.35], ["H", 0.3333, 0.5, 0.35], ["H", 0.5, 0.8333, 0.35], ["H", 0.6667, 0.6667, 0.35], ["H", 0.6667, 0.1667, 0.35], ["H", 0.8333, 0.5, 0.35], ["H", 0.0, 0.8333, 0.35], ["H", 1.0, 0.3333, 0.35], ["Ga", 0.0037, 0.4996, 0.9981], ["Ga", 0.1712, 0.8386, 0.9979], ["Ga", 0.9965, 0.9993, 0.9988], ["Ga", 0.1686, 0.3319, 0.9994], ["Ga", 0.3349, 0.668, 0.9998], ["Ga", 0.3385, 0.1668, 0.0019], ["Ga", 0.5017, 0.4998, 0.9994], ["Ga", 0.6648, 0.8302, 0.0031], ["Ga", 0.4994, 0.002, 0.9999], ["Ga", 0.6678, 0.3336, 0.0014], ["Ga", 0.8334, 0.6669, 0.0001], ["Ga", 0.8278, 0.1619, 0.0014], ["N", 0.1671, 0.6694, 0.0127], ["N", 0.3336, 0.9994, 0.015], ["N", 0.1666, 0.1649, 0.0129], ["N", 0.3341, 0.4994, 0.0136], ["N", 0.4981, 0.8345, 0.0139], ["N", 0.503, 0.3366, 0.0147], ["N", 0.6655, 0.6629, 0.015], ["N", 0.8326, 0.9986, 0.0153], ["N", 0.665, 0.1661, 0.0154], ["N", 0.8385, 0.5015, 0.013], ["N", 0.0019, 0.8348, 0.0123], ["N", 1.0, 0.33, 0.0127], ["Ga", 0.1666, 0.6675, 0.0559], ["Ga", 0.3333, 0.9994, 0.0571], ["Ga", 0.1662, 0.1663, 0.0564], ["Ga", 0.3338, 0.5, 0.0565], ["Ga", 0.4993, 0.8338, 0.0568], ["Ga", 0.5007, 0.3343, 0.0572], ["Ga", 0.6663, 0.6654, 0.0572], ["Ga", 0.8338, 0.0001, 0.0574], ["Ga", 0.6661, 0.1662, 0.0573], ["Ga", 0.8347, 0.5004, 0.0563], ["Ga", 0.0009, 0.8339, 0.0559], ["Ga", 0.0002, 0.3332, 0.0563], ["N", 0.0, 0.5, 0.0708], ["N", 0.1667, 0.8333, 0.0708], ["N", 0.0, 0.0, 0.0708], ["N", 0.1667, 0.3333, 0.0708], ["N", 0.3333, 0.6667, 0.0708], ["N", 0.3333, 0.1667, 0.0708], ["N", 0.5, 0.5, 0.0708], ["N", 0.6667, 0.8333, 0.0708], ["N", 0.5, 0.0, 0.0708], ["N", 0.6667, 0.3333, 0.0708], ["N", 0.8333, 0.6667, 0.0708], ["N", 0.8333, 0.1667, 0.0708], ["Ga", 0.0, 0.5, 0.1136], ["Ga", 0.1667, 0.8333, 0.1136], ["Ga", 0.0, 0.0, 0.1136], ["Ga", 0.1667, 0.3333, 0.1136], ["Ga", 0.3333, 0.6667, 0.1136], ["Ga", 0.3333, 0.1667, 0.1136], ["Ga", 0.5, 0.5, 0.1136], ["Ga", 0.6667, 0.8333, 0.1136], ["Ga", 0.5, 0.0, 0.1136], ["Ga", 0.6667, 0.3333, 0.1136], ["Ga", 0.8333, 0.6667, 0.1136], ["Ga", 0.8333, 0.1667, 0.1136], ["N", 0.1667, 0.6667, 0.1276], ["N", 0.3333, 1.0, 0.1276], ["N", 0.1667, 0.1667, 0.1276], ["N", 0.3333, 0.5, 0.1276], ["N", 0.5, 0.8333, 0.1276], ["N", 0.5, 0.3333, 0.1276], ["N", 0.6667, 0.6667, 0.1276], ["N", 0.8333, 1.0, 0.1276], ["N", 0.6667, 0.1667, 0.1276], ["N", 0.8333, 0.5, 0.1276], ["N", 0.0, 0.8333, 0.1276], ["N", 1.0, 0.3333, 0.1276], ["Ga", 0.1667, 0.6667, 0.1704], ["Ga", 0.3333, 1.0, 0.1704], ["Ga", 0.1667, 0.1667, 0.1704], ["Ga", 0.3333, 0.5, 0.1704], ["Ga", 0.5, 0.8333, 0.1704], ["Ga", 0.5, 0.3333, 0.1704], ["Ga", 0.6667, 0.6667, 0.1704], ["Ga", 0.8333, 1.0, 0.1704], ["Ga", 0.6667, 0.1667, 0.1704], ["Ga", 0.8333, 0.5, 0.1704], ["Ga", 0.0, 0.8333, 0.1704], ["Ga", 1.0, 0.3333, 0.1704], ["N", 0.0, 0.5, 0.1844], ["N", 0.1667, 0.8333, 0.1844], ["N", 0.0, 0.0, 0.1844], ["N", 0.1667, 0.3333, 0.1844], ["N", 0.3333, 0.6667, 0.1844], ["N", 0.3333, 0.1667, 0.1844], ["N", 0.5, 0.5, 0.1844], ["N", 0.6667, 0.8333, 0.1844], ["N", 0.5, 0.0, 0.1844], ["N", 0.6667, 0.3333, 0.1844], ["N", 0.8333, 0.6667, 0.1844], ["N", 0.8333, 0.1667, 0.1844], ["Ga", 0.0, 0.5, 0.2272], ["Ga", 0.1667, 0.8333, 0.2272], ["Ga", 0.0, 0.0, 0.2272], ["Ga", 0.1667, 0.3333, 0.2272], ["Ga", 0.3333, 0.6667, 0.2272], ["Ga", 0.3333, 0.1667, 0.2272], ["Ga", 0.5, 0.5, 0.2272], ["Ga", 0.6667, 0.8333, 0.2272], ["Ga", 0.5, 0.0, 0.2272], ["Ga", 0.6667, 0.3333, 0.2272], ["Ga", 0.8333, 0.6667, 0.2272], ["Ga", 0.8333, 0.1667, 0.2272], ["N", 0.1667, 0.6667, 0.2412], ["N", 0.3333, 1.0, 0.2412], ["N", 0.1667, 0.1667, 0.2412], ["N", 0.3333, 0.5, 0.2412], ["N", 0.5, 0.8333, 0.2412], ["N", 0.5, 0.3333, 0.2412], ["N", 0.6667, 0.6667, 0.2412], ["N", 0.8333, 1.0, 0.2412], ["N", 0.6667, 0.1667, 0.2412], ["N", 0.8333, 0.5, 0.2412], ["N", 0.0, 0.8333, 0.2412], ["N", 1.0, 0.3333, 0.2412], ["H", 0.3333, 1.0, 0.2635], ["H", 0.1667, 0.1667, 0.2635], ["H", 0.3333, 0.5, 0.2635], ["H", 0.5, 0.8333, 0.2635], ["H", 0.6667, 0.6667, 0.2635], ["H", 0.6667, 0.1667, 0.2635], ["H", 0.8333, 0.5, 0.2635], ["H", 0.0, 0.8333, 0.2635], ["H", 1.0, 0.3333, 0.2635], ["Ti", 0.3366, 0.0231, 0.936], ["Ti", 0.8088, 0.4928, 0.8933], ["O", 0.4286, 0.8533, 0.7904], ["O", 0.2346, 0.6572, 0.7606], ["O", 0.74, 0.8209, 0.9139], ["O", 0.8294, 0.3426, 0.6975], ["O", 0.8649, 0.093, 0.8548], ["O", 0.137, 0.4487, 0.8157], ["O", 0.6644, 0.816, 0.9631], ["N", 0.5589, 0.8872, 0.8682], ["Ti", 0.9315, 0.7976, 0.7491], ["Ti", 0.2625, 0.2091, 0.8781], ["O", 0.6857, 0.5435, 0.9083], ["O", 0.7772, 0.1198, 0.9618], ["O", 0.1954, 0.3316, 0.8582], ["O", 0.4723, 0.868, 0.7029], ["O", 0.7805, 0.0713, 0.9081], ["O", 0.2098, 0.569, 0.9008], ["O", 0.491, 0.5081, 0.6563], ["Ti", 0.6748, 0.6468, 0.9375], ["O", 0.9588, 0.454, 0.6503], ["Al", 0.1849, 0.4946, 0.7786], ["O", 0.9926, 0.9011, 0.8086], ["O", 0.5727, 0.1768, 0.8048], ["O", 0.4363, 0.6114, 0.7043], ["O", 0.9758, 0.355, 0.8651], ["Ti", 0.2782, 0.0223, 0.7334], ["O", 0.9458, 0.8395, 0.7102], ["O", 0.2077, 0.8869, 0.9582], ["Ti", 0.868, 0.5297, 0.6731], ["Ti", 0.3418, 0.3195, 0.939], ["O", 0.5001, 0.1647, 0.7055], ["O", 0.1657, 0.8277, 0.6546], ["N", 0.928, 0.6213, 0.7537], ["O", 0.2602, 0.1379, 0.9158], ["O", 0.3665, 0.184, 0.962], ["Ti", 0.399, 0.8226, 0.7492], ["O", 0.4008, 0.9468, 0.8371], ["O", 0.1192, 0.4721, 0.7018], ["Ti", 0.2242, 0.5132, 0.8558], ["O", 0.589, 0.4358, 0.7335], ["O", 0.7731, 0.9651, 0.7069], ["O", 0.7232, 0.4475, 0.8026], ["O", 0.8822, 0.6827, 0.6526], ["Ti", 0.3134, 0.8086, 0.678], ["O", 0.9951, 0.6284, 0.6984], ["O", 0.2991, 0.9071, 0.8977], ["Ti", 0.815, 0.2154, 0.8803], ["O", 0.3913, 0.6253, 0.8409], ["O", 0.2796, 0.0796, 0.8027], ["N", 0.997, 0.9938, 0.6563], ["Ti", 0.4365, 0.1349, 0.6678], ["O", 0.5638, 0.8029, 0.7464], ["O", 0.6807, 0.6879, 0.7012], ["O", 0.3475, 0.1928, 0.7493], ["O", 0.8083, 0.8362, 0.8566], ["Ti", 0.0387, 0.8694, 0.6762], ["Ti", 0.4817, 0.8169, 0.8323], ["Al", 0.7106, 0.312, 0.8271], ["O", 0.2022, 0.3496, 0.957], ["O", 0.9869, 0.6427, 0.8963], ["Al", 0.8482, 0.017, 0.6711], ["O", 0.639, 0.8391, 0.8107], ["O", 0.3973, 0.1716, 0.8639], ["O", 0.8099, 0.6643, 0.9601], ["Ti", 0.6643, 0.1819, 0.9403], ["O", 0.2328, 0.7866, 0.7178], ["O", 0.2169, 0.0241, 0.6941], ["Ti", 0.12, 0.0513, 0.7864], ["O", 0.4107, 0.9955, 0.754], ["O", 0.3282, 0.6494, 0.9594], ["O", 0.3117, 0.1836, 0.6499], ["O", 0.1812, 0.6679, 0.853], ["O", 0.5844, 0.2495, 0.6478], ["O", 0.3097, 0.4543, 0.7668], ["Ti", 0.6564, 0.3251, 0.7163], ["Ti", 0.9596, 0.9809, 0.8404], ["O", 0.7949, 0.3238, 0.9101], ["Ti", 0.7994, 0.9704, 0.943], ["Ti", 0.415, 0.0268, 0.7991], ["Ti", 0.1924, 0.5107, 0.9405], ["O", 0.68, 0.8686, 0.6572], ["O", 0.494, 0.0275, 0.9596], ["Ti", 0.9672, 0.3232, 0.6792], ["O", 0.5224, 0.128, 0.9114], ["N", 0.0989, 0.1757, 0.7532], ["Ti", 0.6823, 0.8097, 0.7751], ["O", 0.8612, 0.9279, 0.7605], ["O", 0.5048, 0.4927, 0.9574], ["Ti", 0.2777, 0.3107, 0.7432], ["N", 0.1176, 0.9251, 0.7557], ["O", 0.6593, 0.1754, 0.8583], ["N", 0.309, 0.6648, 0.6573], ["O", 0.4367, 0.9755, 0.6538], ["Ti", 0.2765, 0.5012, 0.6816], ["O", 0.681, 0.4514, 0.6847], ["O", 0.7346, 0.336, 0.7526], ["Ti", 0.6033, 0.8062, 0.6992], ["Ti", 0.7277, 0.9134, 0.879], ["Ti", 0.9983, 0.2691, 0.8306], ["Ti", 0.7327, 0.5054, 0.7674], ["Ti", 0.544, 0.5152, 0.6955], ["O", 0.7681, 0.4374, 0.8574], ["Ti", 0.0701, 0.6041, 0.7352], ["O", 0.7246, 0.672, 0.7695], ["O", 0.8532, 0.2861, 0.8099], ["O", 0.8485, 0.1628, 0.6529], ["Ti", 0.4614, 0.053, 0.8725], ["O", 0.6776, 0.318, 0.9615], ["O", 0.8189, 0.1481, 0.7539], ["Al", 0.8545, 0.301, 0.7711], ["O", 0.0422, 0.491, 0.9586], ["O", 0.1045, 0.0527, 0.8657], ["N", 0.1565, 0.3405, 0.6546], ["O", 0.0218, 0.4322, 0.7592], ["Ti", 0.9206, 0.0901, 0.7366], ["O", 0.9601, 0.0098, 0.9593], ["O", 0.9958, 0.1757, 0.6965], ["N", 0.3065, 0.3422, 0.701], ["Ti", 0.1783, 0.2047, 0.6761], ["O", 0.3515, 0.384, 0.9039], ["O", 0.038, 0.1464, 0.8121], ["Ti", 0.1698, 0.7133, 0.8887]]}, "structure_after_r2scan": {"lattice_angstrom": [[9.567, 5.524, 0.0], [-9.567, 5.524, 0.0], [0.0, 0.0, 45.733]], "sites_fractional": [["Ga", 0.9968, 0.4954, 0.611], ["Ga", 0.1661, 0.8321, 0.6136], ["Ga", 0.0, 0.9989, 0.6144], ["Ga", 0.1648, 0.3348, 0.6136], ["Ga", 0.3296, 0.6646, 0.6161], ["Ga", 0.3281, 0.1705, 0.6097], ["Ga", 0.4984, 0.5005, 0.6165], ["Ga", 0.6655, 0.8351, 0.6166], ["Ga", 0.495, 0.9972, 0.6136], ["Ga", 0.6568, 0.3251, 0.6117], ["Ga", 0.8364, 0.6697, 0.6135], ["Ga", 0.8338, 0.1659, 0.6128], ["N", 0.1644, 0.6649, 0.5997], ["N", 0.331, 0.0012, 0.599], ["N", 0.1601, 0.1669, 0.5984], ["N", 0.334, 0.5019, 0.6004], ["N", 0.4976, 0.8314, 0.6011], ["N", 0.4973, 0.3377, 0.5985], ["N", 0.6668, 0.6685, 0.6019], ["N", 0.8317, 0.997, 0.6], ["N", 0.6644, 0.1609, 0.5993], ["N", 0.8265, 0.496, 0.6], ["N", 0.0019, 0.8343, 0.5991], ["N", 0.9983, 0.3311, 0.5981], ["Ga", 0.1674, 0.667, 0.5569], ["Ga", 0.333, 0.9997, 0.5565], ["Ga", 0.1646, 0.1666, 0.5563], ["Ga", 0.3338, 0.5006, 0.5576], ["Ga", 0.4999, 0.8326, 0.5577], ["Ga", 0.4999, 0.3353, 0.5563], ["Ga", 0.6661, 0.667, 0.5581], ["Ga", 0.833, 0.9989, 0.5574], ["Ga", 0.6665, 0.1653, 0.5566], ["Ga", 0.8322, 0.4998, 0.5568], ["Ga", 0.0007, 0.8341, 0.5568], ["Ga", 0.0001, 0.3325, 0.5562], ["N", 0.0, 0.5, 0.5427], ["N", 0.1667, 0.8333, 0.5427], ["N", 0.0, 0.0, 0.5427], ["N", 0.1667, 0.3333, 0.5427], ["N", 0.3333, 0.6667, 0.5427], ["N", 0.3333, 0.1667, 0.5427], ["N", 0.5, 0.5, 0.5427], ["N", 0.6667, 0.8333, 0.5427], ["N", 0.5, 0.0, 0.5427], ["N", 0.6667, 0.3333, 0.5427], ["N", 0.8333, 0.6667, 0.5427], ["N", 0.8333, 0.1667, 0.5427], ["Ga", 0.0, 0.5, 0.4999], ["Ga", 0.1667, 0.8333, 0.4999], ["Ga", 0.0, 0.0, 0.4999], ["Ga", 0.1667, 0.3333, 0.4999], ["Ga", 0.3333, 0.6667, 0.4999], ["Ga", 0.3333, 0.1667, 0.4999], ["Ga", 0.5, 0.5, 0.4999], ["Ga", 0.6667, 0.8333, 0.4999], ["Ga", 0.5, 0.0, 0.4999], ["Ga", 0.6667, 0.3333, 0.4999], ["Ga", 0.8333, 0.6667, 0.4999], ["Ga", 0.8333, 0.1667, 0.4999], ["N", 0.1667, 0.6667, 0.4859], ["N", 0.3333, 1.0, 0.4859], ["N", 0.1667, 0.1667, 0.4859], ["N", 0.3333, 0.5, 0.4859], ["N", 0.5, 0.8333, 0.4859], ["N", 0.5, 0.3333, 0.4859], ["N", 0.6667, 0.6667, 0.4859], ["N", 0.8333, 1.0, 0.4859], ["N", 0.6667, 0.1667, 0.4859], ["N", 0.8333, 0.5, 0.4859], ["N", 0.0, 0.8333, 0.4859], ["N", 1.0, 0.3333, 0.4859], ["Ga", 0.1667, 0.6667, 0.4431], ["Ga", 0.3333, 1.0, 0.4431], ["Ga", 0.1667, 0.1667, 0.4431], ["Ga", 0.3333, 0.5, 0.4431], ["Ga", 0.5, 0.8333, 0.4431], ["Ga", 0.5, 0.3333, 0.4431], ["Ga", 0.6667, 0.6667, 0.4431], ["Ga", 0.8333, 1.0, 0.4431], ["Ga", 0.6667, 0.1667, 0.4431], ["Ga", 0.8333, 0.5, 0.4431], ["Ga", 0.0, 0.8333, 0.4431], ["Ga", 1.0, 0.3333, 0.4431], ["N", 0.0, 0.5, 0.4291], ["N", 0.1667, 0.8333, 0.4291], ["N", 0.0, 0.0, 0.4291], ["N", 0.1667, 0.3333, 0.4291], ["N", 0.3333, 0.6667, 0.4291], ["N", 0.3333, 0.1667, 0.4291], ["N", 0.5, 0.5, 0.4291], ["N", 0.6667, 0.8333, 0.4291], ["N", 0.5, 0.0, 0.4291], ["N", 0.6667, 0.3333, 0.4291], ["N", 0.8333, 0.6667, 0.4291], ["N", 0.8333, 0.1667, 0.4291], ["Ga", 0.0, 0.5, 0.3863], ["Ga", 0.1667, 0.8333, 0.3863], ["Ga", 0.0, 0.0, 0.3863], ["Ga", 0.1667, 0.3333, 0.3863], ["Ga", 0.3333, 0.6667, 0.3863], ["Ga", 0.3333, 0.1667, 0.3863], ["Ga", 0.5, 0.5, 0.3863], ["Ga", 0.6667, 0.8333, 0.3863], ["Ga", 0.5, 0.0, 0.3863], ["Ga", 0.6667, 0.3333, 0.3863], ["Ga", 0.8333, 0.6667, 0.3863], ["Ga", 0.8333, 0.1667, 0.3863], ["N", 0.1667, 0.6667, 0.3724], ["N", 0.3333, 1.0, 0.3724], ["N", 0.1667, 0.1667, 0.3724], ["N", 0.3333, 0.5, 0.3724], ["N", 0.5, 0.8333, 0.3724], ["N", 0.5, 0.3333, 0.3724], ["N", 0.6667, 0.6667, 0.3724], ["N", 0.8333, 1.0, 0.3724], ["N", 0.6667, 0.1667, 0.3724], ["N", 0.8333, 0.5, 0.3724], ["N", 0.0, 0.8333, 0.3724], ["N", 1.0, 0.3333, 0.3724], ["H", 0.3333, 1.0, 0.35], ["H", 0.1667, 0.1667, 0.35], ["H", 0.3333, 0.5, 0.35], ["H", 0.5, 0.8333, 0.35], ["H", 0.6667, 0.6667, 0.35], ["H", 0.6667, 0.1667, 0.35], ["H", 0.8333, 0.5, 0.35], ["H", 0.0, 0.8333, 0.35], ["H", 1.0, 0.3333, 0.35], ["Ga", 0.0054, 0.5008, 0.998], ["Ga", 0.1728, 0.8404, 0.9977], ["Ga", 0.998, 0.0007, 0.999], ["Ga", 0.1706, 0.3334, 0.9991], ["Ga", 0.3358, 0.669, 0.9999], ["Ga", 0.3398, 0.1681, 0.0017], ["Ga", 0.5033, 0.5015, 0.9993], ["Ga", 0.6658, 0.8315, 0.0028], ["Ga", 0.5005, 0.0034, 0.9997], ["Ga", 0.6691, 0.3347, 0.0013], ["Ga", 0.8348, 0.6682, 0.0002], ["Ga", 0.8289, 0.1626, 0.0012], ["N", 0.1683, 0.6708, 0.0128], ["N", 0.3352, 0.0011, 0.015], ["N", 0.1682, 0.1666, 0.0129], ["N", 0.3355, 0.5006, 0.0136], ["N", 0.4994, 0.8358, 0.0139], ["N", 0.5044, 0.338, 0.0147], ["N", 0.667, 0.6645, 0.015], ["N", 0.8336, 0.9995, 0.0153], ["N", 0.6664, 0.1672, 0.0153], ["N", 0.8399, 0.5025, 0.0131], ["N", 0.0035, 0.8362, 0.0125], ["N", 0.0015, 0.3309, 0.0126], ["Ga", 0.1667, 0.6677, 0.0559], ["Ga", 0.3335, 0.9996, 0.057], ["Ga", 0.1664, 0.1666, 0.0562], ["Ga", 0.334, 0.5001, 0.0564], ["Ga", 0.4994, 0.834, 0.0567], ["Ga", 0.5009, 0.3345, 0.057], ["Ga", 0.6664, 0.6656, 0.0571], ["Ga", 0.8338, 0.0002, 0.0573], ["Ga", 0.6661, 0.1662, 0.0572], ["Ga", 0.8348, 0.5005, 0.0562], ["Ga", 0.0011, 0.8341, 0.0559], ["Ga", 0.0003, 0.3331, 0.0561], ["N", 0.0, 0.5, 0.0708], ["N", 0.1667, 0.8333, 0.0708], ["N", 0.0, 0.0, 0.0708], ["N", 0.1667, 0.3333, 0.0708], ["N", 0.3333, 0.6667, 0.0708], ["N", 0.3333, 0.1667, 0.0708], ["N", 0.5, 0.5, 0.0708], ["N", 0.6667, 0.8333, 0.0708], ["N", 0.5, 0.0, 0.0708], ["N", 0.6667, 0.3333, 0.0708], ["N", 0.8333, 0.6667, 0.0708], ["N", 0.8333, 0.1667, 0.0708], ["Ga", 0.0, 0.5, 0.1136], ["Ga", 0.1667, 0.8333, 0.1136], ["Ga", 0.0, 0.0, 0.1136], ["Ga", 0.1667, 0.3333, 0.1136], ["Ga", 0.3333, 0.6667, 0.1136], ["Ga", 0.3333, 0.1667, 0.1136], ["Ga", 0.5, 0.5, 0.1136], ["Ga", 0.6667, 0.8333, 0.1136], ["Ga", 0.5, 0.0, 0.1136], ["Ga", 0.6667, 0.3333, 0.1136], ["Ga", 0.8333, 0.6667, 0.1136], ["Ga", 0.8333, 0.1667, 0.1136], ["N", 0.1667, 0.6667, 0.1276], ["N", 0.3333, 1.0, 0.1276], ["N", 0.1667, 0.1667, 0.1276], ["N", 0.3333, 0.5, 0.1276], ["N", 0.5, 0.8333, 0.1276], ["N", 0.5, 0.3333, 0.1276], ["N", 0.6667, 0.6667, 0.1276], ["N", 0.8333, 1.0, 0.1276], ["N", 0.6667, 0.1667, 0.1276], ["N", 0.8333, 0.5, 0.1276], ["N", 0.0, 0.8333, 0.1276], ["N", 1.0, 0.3333, 0.1276], ["Ga", 0.1667, 0.6667, 0.1704], ["Ga", 0.3333, 1.0, 0.1704], ["Ga", 0.1667, 0.1667, 0.1704], ["Ga", 0.3333, 0.5, 0.1704], ["Ga", 0.5, 0.8333, 0.1704], ["Ga", 0.5, 0.3333, 0.1704], ["Ga", 0.6667, 0.6667, 0.1704], ["Ga", 0.8333, 1.0, 0.1704], ["Ga", 0.6667, 0.1667, 0.1704], ["Ga", 0.8333, 0.5, 0.1704], ["Ga", 0.0, 0.8333, 0.1704], ["Ga", 1.0, 0.3333, 0.1704], ["N", 0.0, 0.5, 0.1844], ["N", 0.1667, 0.8333, 0.1844], ["N", 0.0, 0.0, 0.1844], ["N", 0.1667, 0.3333, 0.1844], ["N", 0.3333, 0.6667, 0.1844], ["N", 0.3333, 0.1667, 0.1844], ["N", 0.5, 0.5, 0.1844], ["N", 0.6667, 0.8333, 0.1844], ["N", 0.5, 0.0, 0.1844], ["N", 0.6667, 0.3333, 0.1844], ["N", 0.8333, 0.6667, 0.1844], ["N", 0.8333, 0.1667, 0.1844], ["Ga", 0.0, 0.5, 0.2272], ["Ga", 0.1667, 0.8333, 0.2272], ["Ga", 0.0, 0.0, 0.2272], ["Ga", 0.1667, 0.3333, 0.2272], ["Ga", 0.3333, 0.6667, 0.2272], ["Ga", 0.3333, 0.1667, 0.2272], ["Ga", 0.5, 0.5, 0.2272], ["Ga", 0.6667, 0.8333, 0.2272], ["Ga", 0.5, 0.0, 0.2272], ["Ga", 0.6667, 0.3333, 0.2272], ["Ga", 0.8333, 0.6667, 0.2272], ["Ga", 0.8333, 0.1667, 0.2272], ["N", 0.1667, 0.6667, 0.2412], ["N", 0.3333, 1.0, 0.2412], ["N", 0.1667, 0.1667, 0.2412], ["N", 0.3333, 0.5, 0.2412], ["N", 0.5, 0.8333, 0.2412], ["N", 0.5, 0.3333, 0.2412], ["N", 0.6667, 0.6667, 0.2412], ["N", 0.8333, 1.0, 0.2412], ["N", 0.6667, 0.1667, 0.2412], ["N", 0.8333, 0.5, 0.2412], ["N", 0.0, 0.8333, 0.2412], ["N", 1.0, 0.3333, 0.2412], ["H", 0.3333, 1.0, 0.2635], ["H", 0.1667, 0.1667, 0.2635], ["H", 0.3333, 0.5, 0.2635], ["H", 0.5, 0.8333, 0.2635], ["H", 0.6667, 0.6667, 0.2635], ["H", 0.6667, 0.1667, 0.2635], ["H", 0.8333, 0.5, 0.2635], ["H", 0.0, 0.8333, 0.2635], ["H", 1.0, 0.3333, 0.2635], ["Ti", 0.3414, 0.0243, 0.9358], ["Ti", 0.8166, 0.4908, 0.8939], ["O", 0.436, 0.8541, 0.7908], ["O", 0.2418, 0.6578, 0.7608], ["O", 0.7477, 0.8186, 0.9142], ["O", 0.8381, 0.3443, 0.698], ["O", 0.8744, 0.0926, 0.8545], ["O", 0.1442, 0.4513, 0.8158], ["O", 0.6652, 0.8174, 0.963], ["N", 0.5713, 0.8822, 0.8681], ["Ti", 0.941, 0.7999, 0.7496], ["Ti", 0.2704, 0.2144, 0.8777], ["O", 0.6908, 0.5377, 0.909], ["O", 0.7794, 0.1203, 0.9617], ["O", 0.1999, 0.3337, 0.8587], ["O", 0.4782, 0.8682, 0.7031], ["O", 0.7902, 0.0693, 0.9079], ["O", 0.2177, 0.5747, 0.9012], ["O", 0.4932, 0.5061, 0.6568], ["Ti", 0.6795, 0.6454, 0.9371], ["O", 0.9659, 0.4555, 0.6506], ["Al", 0.1918, 0.4954, 0.7786], ["O", 0.005, 0.9044, 0.8081], ["O", 0.5827, 0.178, 0.8052], ["O", 0.4425, 0.6092, 0.7052], ["O", 0.9809, 0.3542, 0.8653], ["Ti", 0.2879, 0.0241, 0.7333], ["O", 0.9531, 0.8387, 0.7105], ["O", 0.2121, 0.8893, 0.9584], ["Ti", 0.8785, 0.5328, 0.6738], ["Ti", 0.3479, 0.3223, 0.9387], ["O", 0.5032, 0.1669, 0.7061], ["O", 0.1714, 0.8284, 0.6546], ["N", 0.9361, 0.6228, 0.754], ["O", 0.2687, 0.1432, 0.9154], ["O", 0.3687, 0.1847, 0.962], ["Ti", 0.4055, 0.8241, 0.7489], ["O", 0.4133, 0.9483, 0.838], ["O", 0.1282, 0.4722, 0.7017], ["Ti", 0.2297, 0.517, 0.8551], ["O", 0.5952, 0.4362, 0.7337], ["O", 0.7766, 0.9642, 0.7068], ["O", 0.7355, 0.4501, 0.803], ["O", 0.8889, 0.6832, 0.6528], ["Ti", 0.3191, 0.8102, 0.6784], ["O", 0.009, 0.6328, 0.6984], ["O", 0.3051, 0.9103, 0.8977], ["Ti", 0.8215, 0.2123, 0.88], ["O", 0.398, 0.6269, 0.8412], ["O", 0.2892, 0.0755, 0.8042], ["N", 0.9999, 0.9923, 0.6565], ["Ti", 0.4414, 0.1377, 0.6681], ["O", 0.5689, 0.8033, 0.7466], ["O", 0.687, 0.6899, 0.7011], ["O", 0.3495, 0.19, 0.7514], ["O", 0.8242, 0.8369, 0.8568], ["Ti", 0.0428, 0.8678, 0.6761], ["Ti", 0.4937, 0.8182, 0.8321], ["Al", 0.7212, 0.3136, 0.8272], ["O", 0.2079, 0.3526, 0.9571], ["O", 0.9942, 0.6416, 0.8981], ["Al", 0.8534, 0.0179, 0.6712], ["O", 0.6508, 0.8397, 0.8107], ["O", 0.4079, 0.181, 0.8636], ["O", 0.8136, 0.6662, 0.9604], ["Ti", 0.6689, 0.185, 0.9403], ["O", 0.243, 0.7922, 0.7188], ["O", 0.2223, 0.0242, 0.6944], ["Ti", 0.1356, 0.0549, 0.7864], ["O", 0.4211, 0.9981, 0.7543], ["O", 0.3309, 0.6511, 0.9598], ["O", 0.3141, 0.1818, 0.65], ["O", 0.1828, 0.6669, 0.8532], ["O", 0.5904, 0.2558, 0.6488], ["O", 0.3167, 0.4546, 0.7674], ["Ti", 0.664, 0.3264, 0.7164], ["Ti", 0.9714, 0.9829, 0.8399], ["O", 0.8007, 0.3205, 0.9105], ["Ti", 0.8022, 0.9691, 0.9429], ["Ti", 0.426, 0.0265, 0.7992], ["Ti", 0.1965, 0.5127, 0.9406], ["O", 0.6845, 0.8696, 0.657], ["O", 0.497, 0.0287, 0.9596], ["Ti", 0.9757, 0.3247, 0.6792], ["O", 0.5267, 0.1293, 0.9116], ["N", 0.105, 0.1764, 0.7528], ["Ti", 0.6888, 0.8092, 0.7747], ["O", 0.8676, 0.9275, 0.7604], ["O", 0.5088, 0.495, 0.9577], ["Ti", 0.2843, 0.3106, 0.7438], ["N", 0.1273, 0.9267, 0.7558], ["O", 0.6653, 0.1758, 0.8587], ["N", 0.3182, 0.6672, 0.6578], ["O", 0.4424, 0.9784, 0.6542], ["Ti", 0.2852, 0.502, 0.6814], ["O", 0.6929, 0.457, 0.6858], ["O", 0.7423, 0.3372, 0.7527], ["Ti", 0.6085, 0.8063, 0.6981], ["Ti", 0.7403, 0.9127, 0.8789], ["Ti", 0.0084, 0.2696, 0.8309], ["Ti", 0.7408, 0.5062, 0.7677], ["Ti", 0.5506, 0.5163, 0.6962], ["O", 0.7769, 0.4371, 0.858], ["Ti", 0.0775, 0.6047, 0.7356], ["O", 0.7307, 0.6709, 0.7697], ["O", 0.8621, 0.2867, 0.8101], ["O", 0.8539, 0.1634, 0.6531], ["Ti", 0.4665, 0.0594, 0.8721], ["O", 0.6799, 0.3201, 0.9616], ["O", 0.8252, 0.147, 0.7545], ["Al", 0.8616, 0.3012, 0.7712], ["O", 0.0455, 0.4914, 0.9587], ["O", 0.1155, 0.0557, 0.8657], ["N", 0.1621, 0.3402, 0.6551], ["O", 0.029, 0.4325, 0.7595], ["Ti", 0.9259, 0.0893, 0.7366], ["O", 0.9627, 0.0103, 0.9596], ["O", 0.9998, 0.1746, 0.6964], ["N", 0.3123, 0.3389, 0.7013], ["Ti", 0.1831, 0.2035, 0.6768], ["O", 0.3601, 0.3893, 0.9038], ["O", 0.0526, 0.151, 0.8122], ["Ti", 0.1761, 0.7157, 0.8889]]}, "definitions": "The barrier for holes is the channel's valence edge less the insulator's, and that for electrons is the insulator's conduction edge less the channel's. By our own rule, the glass's valence edge passes over one filled level for every 20 anions, which in oxides usually puts it 0.2 to 0.7 eV under the highest, and with nitrogen can put it further. Its conduction edge passes over up to as many empty levels that are spread over fewer than ten atoms.", "run_times": ["r²SCAN and HSE06 on the channel's crystal (4 atoms): 11 s on 16 vCPUs (Intel Xeon).", "melt, quench and vibrations of the glass with PET-MAD, 6 runs (108 atoms): 2,006 to 2,192 s each on 4 vCPUs (AMD EPYC).", "r²SCAN relaxation of the glass in the DFT code, 6 runs (108 atoms): 226 to 893 s each on 16 vCPUs (AMD EPYC, Intel Xeon).", "levels of the glass in the DFT code, once with HSE06 and twice with dielectric-dependent PBE0, 6 runs (108 atoms): 317 to 508 s each on 16 vCPUs (AMD EPYC).", "melt and quench of the insulator on the channel with PET-MAD, 10 runs (291 atoms): 757 to 1,896 s each on 16 vCPUs (AMD EPYC, Intel Xeon).", "r²SCAN relaxation of the stack in the DFT code, 10 runs (381 atoms): 476 to 1,617 s each on 16 vCPUs (Intel Xeon)."]}